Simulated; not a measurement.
{"material": "amorphous Ge₁₄S₆₇Se₁₉", "family": "infrared chalcogenide glasses", "design": {"base": "S", "second": "Ge", "second_percent": 14, "third": "Se", "third_percent": 19, "fourth": null, "fourth_percent": 0}, "nominal_atomic_percent": {"Ge": 14.0, "S": 67.0, "Se": 19.0}, "method": "One cell of this glass, which learned potentials quenched from the melt and DFT then relaxed. One cell's values scatter about the glass's. The melts were cooled under a load, which was chosen to bring six trial glasses near their measured densities. So fast a quench leaves more disorder than a real glass has, and the composition may really crystallise or unmix. VASP then calculated the cells in r²SCAN+rVV10 at one k-point, without spin. A cell counts as relaxed if no force is over 0.15 eV/Å. A learned potential proposes how the ions follow a strain or a field, and directions in which it slides are pinned. That can leave one cell's modulus a fifth too high. The moduli are Voigt's averages, an upper bound. Neighbours are counted within 0.4 Å of the sum of their covalent radii but not across four-membered rings, and their means are over the atoms. The mean bond length averages each kind of bond's median. The formation energy is from the elements' crystals and molecules, whose runs had their own cutoff and k-meshes, with no correction. The electrons' responses are plain r²SCAN's. The spectrum is of independent electrons on a finer mesh, with the empty bands raised by HSE06's shift. Tauc's line is fitted where α is 100,000 to 400,000 per cm. The index is at 1550 nm, from that spectrum alone. The index leaves out the defects' absorption, below the Tauc gap or under 0.25 eV in r²SCAN. A nearly gapless cell's index can be a fifth from the others'.", "check_against_measurements": {"summary": "Against measurements on chalcogenide films and glasses, this method's mean error, and its root-mean-square error in a change, were: density 3% low and 4% (32 cases, and 1 with no value); Young's modulus 14% low and 20% (32 cases); index 7% high and 11% (18 cases); dielectric constant κ 4% high and 24% (8 cases, and 2 with no value); Tauc gap 22% low and 29% (27 cases). Over amorphous materials of all sorts, they were 1% high and 2% for 50 bond lengths, and 1% high and 13% for 53 coordination numbers. Between like materials the Tauc gap did no better than predicting no change. There were too few cases to judge dielectric constant κ. No formation energy or thermal conductivity was compared.", "properties": {"density": {"bar": "met", "least_change_taken_as_resolved": "10%"}, "Young's modulus": {"bar": "missed, with an error in a change of 20%, against a bar of 13% and 44% for predicting no change", "least_change_taken_as_resolved": "22%"}, "refractive index": {"bar": "missed, with an error in a change of 11%, against a bar of 3.5% and 22% for predicting no change", "least_change_taken_as_resolved": "13%"}, "mean bond length": {"bar": "missed, with an error in a change of 2.7% among films, against a bar of 2% and 22% for predicting no change", "least_change_taken_as_resolved": "4%"}, "mean coordination number": {"bar": "missed, with an error in a change of 13% (15% among films), against a bar of 10% and 69% for predicting no change", "least_change_taken_as_resolved": "17%"}}, "failed": {"Tauc gap, between like materials": "an error in a change of 29%, against a bar of 9% and 24% for predicting no change"}}, "atoms_in_the_cell": {"Ge": 14, "S": 67, "Se": 19}, "density_g_per_cm3": 2.76, "youngs_modulus_gpa": 9.594, "mean_coordination": 2.28, "mean_bond_length_angstrom": 2.2, "formation_energy_ev_per_atom": -0.053, "static_dielectric_constant": 5.518, "refractive_index": 2.154, "bulk_modulus_gpa": 8.664, "shear_modulus_gpa": 3.647, "electronic_dielectric_constant": 4.729, "hse06_gap_between_levels_at_gamma_ev": 2.724, "failures": [], "structure_from_the_learned_potential": {"cubic_cell_side_angstrom": 14.124, "positions_angstrom": {"Ge": [[1.03, 1.91, 9.04], [11.647, 12.909, 13.182], [8.256, 2.372, 3.483], [14.056, 4.292, 11.361], [12.067, 6.678, 5.543], [10.436, 3.577, 5.06], [4.436, 1.64, 8.471], [9.62, 8.022, 11.435], [13.001, 13.588, 10.337], [6.326, 0.701, 11.0], [6.681, 11.659, 4.963], [13.723, 2.665, 4.176], [2.909, 13.986, 2.849], [11.157, 5.513, 11.449]], "S": [[4.428, 12.72, 12.639], [2.672, 11.873, 3.596], [2.098, 5.032, 9.027], [0.928, 1.11, 5.085], [9.76, 7.214, 3.287], [6.475, 7.245, 2.793], [9.091, 5.909, 10.791], [4.203, 3.514, 7.222], [1.528, 8.874, 7.766], [5.429, 7.69, 11.402], [4.897, 12.824, 5.703], [11.585, 10.976, 1.689], [6.994, 1.164, 13.056], [6.869, 9.839, 6.275], [13.033, 6.842, 7.589], [6.276, 0.432, 7.881], [11.666, 12.162, 7.332], [0.587, 4.684, 4.356], [2.133, 6.573, 0.932], [12.886, 10.231, 0.29], [11.864, 10.712, 12.694], [13.877, 10.646, 4.974], [13.502, 5.006, 13.443], [10.831, 12.897, 10.205], [1.38, 0.008, 1.23], [4.869, 8.06, 3.65], [9.962, 3.721, 2.88], [6.122, 3.906, 6.651], [2.019, 8.466, 5.857], [12.143, 3.965, 10.24], [13.157, 0.98, 8.718], [13.27, 0.117, 12.45], [4.678, 2.126, 10.624], [3.028, 4.911, 0.15], [2.562, 0.452, 8.276], [5.066, 14.087, 2.185], [9.933, 13.611, 11.916], [11.46, 4.728, 13.545], [8.432, 0.43, 2.344], [9.491, 13.455, 3.719], [3.569, 6.442, 4.082], [7.33, 9.963, 13.239], [1.382, 11.55, 11.753], [1.65, 7.994, 13.66], [10.111, 9.305, 8.285], [10.376, 5.403, 6.302], [5.685, 12.664, 10.988], [6.236, 10.909, 2.904], [5.339, 1.971, 1.778], [6.056, 2.934, 3.432], [3.141, 6.632, 6.029], [8.725, 2.313, 5.658], [8.145, 11.469, 0.293], [7.688, 1.044, 9.264], [8.14, 10.617, 2.129], [13.58, 8.777, 7.877], [2.551, 13.261, 12.138], [0.959, 6.054, 10.408], [11.729, 13.015, 1.301], [7.169, 4.764, 8.182], [8.288, 13.209, 5.337], [2.807, 1.501, 4.371], [3.258, 9.29, 13.597], [12.156, 2.343, 5.698], [13.187, 5.884, 3.72], [9.93, 10.943, 7.153], [0.894, 3.85, 7.869]], "Se": [[8.848, 9.825, 10.122], [6.021, 4.763, 12.425], [0.932, 2.15, 1.064], [6.029, 10.708, 8.133], [12.463, 12.44, 5.345], [0.474, 11.866, 9.792], [3.954, 9.36, 11.521], [11.97, 7.735, 11.355], [0.602, 11.204, 3.068], [7.763, 3.227, 12.797], [4.012, 11.4, 7.15], [7.944, 6.585, 4.389], [8.645, 8.235, 13.606], [4.737, 6.855, 9.467], [10.989, 8.565, 4.509], [5.222, 5.284, 0.441], [1.367, 2.438, 11.336], [6.636, 6.916, 8.111], [12.9, 2.356, 1.973]]}}, "structure_relaxed_by_dft": {"cubic_cell_side_angstrom": 14.106, "positions_angstrom": {"Ge": [[0.96, 1.886, 9.076], [11.778, 12.667, 13.21], [8.142, 2.395, 3.433], [13.751, 4.183, 11.388], [11.932, 6.71, 5.49], [10.31, 3.605, 5.042], [4.416, 1.947, 8.586], [9.39, 7.995, 11.385], [13.056, 13.424, 10.344], [6.34, 0.971, 11.02], [6.731, 11.687, 4.924], [13.653, 2.705, 4.257], [2.915, 14.038, 3.001], [10.827, 5.386, 11.376]], "S": [[4.549, 12.621, 12.485], [2.732, 11.928, 3.783], [1.887, 5.003, 9.103], [0.887, 1.153, 5.193], [9.596, 7.175, 3.252], [6.298, 6.985, 2.661], [8.771, 5.9, 10.705], [4.051, 3.722, 7.217], [1.65, 8.49, 8.076], [5.668, 7.422, 11.444], [5.016, 13.004, 5.634], [11.811, 10.841, 1.811], [7.001, 1.02, 13.139], [6.692, 9.834, 6.202], [12.882, 6.892, 7.527], [6.255, 0.751, 7.945], [11.632, 12.031, 7.265], [0.517, 4.732, 4.487], [1.953, 6.343, 0.019], [13.065, 10.031, 0.423], [12.063, 10.463, 12.786], [13.95, 10.536, 4.95], [13.113, 4.97, 13.427], [10.98, 12.478, 10.266], [1.48, 0.151, 1.281], [4.724, 8.169, 3.191], [9.865, 3.744, 2.852], [5.907, 4.043, 6.443], [2.87, 8.639, 6.453], [11.892, 3.829, 10.19], [13.118, 0.845, 8.713], [13.346, 14.088, 12.449], [4.753, 2.521, 10.72], [3.08, 4.894, 13.245], [2.653, 0.555, 8.464], [5.056, 14.074, 2.3], [10.015, 13.239, 11.925], [11.097, 4.551, 13.465], [8.343, 0.431, 2.331], [9.508, 13.512, 3.671], [3.136, 6.946, 3.717], [7.546, 10.393, 13.309], [1.511, 11.389, 11.69], [1.945, 8.121, 13.09], [9.985, 9.192, 8.213], [10.23, 5.454, 6.268], [5.581, 12.956, 10.736], [6.46, 10.939, 2.834], [5.231, 1.937, 1.732], [5.965, 3.009, 3.323], [3.279, 6.706, 5.728], [8.579, 2.341, 5.623], [8.701, 11.481, 0.535], [7.714, 1.333, 9.291], [8.386, 10.443, 2.257], [13.743, 8.744, 7.704], [2.565, 13.054, 12.309], [0.639, 5.971, 10.424], [11.954, 12.864, 1.34], [7.057, 4.953, 7.866], [8.37, 13.198, 5.334], [2.775, 1.583, 4.519], [3.633, 9.166, 13.632], [12.026, 2.368, 5.722], [13.14, 5.915, 3.73], [9.873, 10.838, 7.081], [0.768, 3.802, 7.884]], "Se": [[8.738, 9.803, 10.021], [6.664, 4.847, 13.107], [0.968, 2.271, 1.152], [6.019, 10.828, 8.072], [12.422, 12.233, 5.272], [0.649, 11.84, 9.721], [4.765, 9.405, 11.751], [11.732, 7.577, 11.344], [0.751, 11.154, 3.088], [7.989, 2.964, 13.571], [4.058, 11.721, 7.161], [7.739, 6.594, 4.344], [8.286, 8.326, 13.484], [4.63, 6.622, 9.679], [10.83, 8.569, 4.419], [4.88, 5.056, 0.502], [1.213, 2.42, 11.377], [6.253, 6.995, 8.026], [12.892, 2.39, 2.04]]}}, "run_times": ["melt and quench on a learned NEP in LAMMPS, and an anneal on PET-MAD-S 1.6, 6 runs (100 atoms): 1,185 to 1,238 s each on 4 vCPUs (AMD EPYC).", "r²SCAN+rVV10 relaxation in VASP, 6 runs (100 atoms): 429 to 1,302 s each on 16 vCPUs (AMD EPYC).", "r²SCAN response to a field in VASP, 4 runs (100 atoms): 1,560 to 3,144 s each on 16 vCPUs (AMD EPYC).", "r²SCAN+rVV10 force constants in VASP, 4 runs (100 atoms): 415 to 992 s each on 16 vCPUs (AMD EPYC).", "r²SCAN+rVV10 elastic constants in VASP, 6 runs (100 atoms): 758 to 1,869 s each on 16 vCPUs (AMD EPYC, Intel Xeon).", "HSE06 levels in VASP, 4 runs (100 atoms): 142 to 182 s each on 16 vCPUs (AMD EPYC, Intel Xeon).", "r²SCAN optical spectrum in VASP, 4 runs (100 atoms): 429 to 731 s each on 16 vCPUs (AMD EPYC)."]}